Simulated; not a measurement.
{"formula": "Pd4AgAu4", "space_group": "I4/mmm", "property": "Bader charges", "method": {"name": "r²SCAN, with Bader's analysis of the density", "program": "our DFT code", "known_error": "In our tests on over 100 crystals, our DFT code's and VASP's mean charges of an element differed by 0.01 e in the median, and by about 0.3 e at most, in perchlorates, where our DFT code's match a calculation with all the electrons."}, "notes": ["A Bader charge is not an oxidation state: in a salt it's usually smaller, and in an alloy it also counts how the atoms share the space.", "Our own script averages the atoms' charges, and gives any maximum of the density on a bond between two like atoms of a non-metal or metalloid to those atoms.", "Electrons between the atoms, as in an electride, count as an atom's unless the density has a maximum there.", "The values leave out spin–orbit coupling."], "values": {"mean_charges_e": {"Pd": 0.03, "Ag": 0.28, "Au": -0.1}, "mean_basin_volumes_Å3": {"Pd": 15.4, "Ag": 14.8, "Au": 17.5}}, "structure": {"cell": {"a": 8.507, "c": 4.045}, "sites": [["Pd", "8i", 0.337, 0, 0], ["Ag", "2a", 0, 0, 0], ["Au", "8h", 0.3318, 0.3318, 0]], "relaxed_in": "r²SCAN", "starting_structure": "a calculated one from the Alexandria database"}, "ground_state": {"method": "r²SCAN", "program": "our DFT code", "energy_above_hull_meV_per_atom": 13, "magnetic_order": "none"}, "run_times": {"this_property": ["Our DFT code, r²SCAN single point with Bader charges (9 atoms, 648 k-points): 25 s on 4 vCPUs (AMD EPYC)."]}}